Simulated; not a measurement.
{"material": "amorphous Al₅₀Si₂₄Zr₁₄Hf₁₂ oxynitride with 9% N", "nominal_atomic_percent": {"Al": 18.69, "Hf": 4.49, "N": 5.64, "O": 56.98, "Si": 8.97, "Zr": 5.23}, "how_its_cells_were_made": "The learned potential PET-MAD-S 1.6 cooled 6 melts of about 100 atoms (starting temperature 3600 to 4000 K) at 80 to 89 K/ps, with its pressure corrected to DFT's, to 45% of their starting temperature, and then to 300 K in a few ps. VASP, in r²SCAN+rVV10 without spin, then relaxed each glass's atoms and volume at 0 K. Springs kept the hot anions from pairing. So fast a quench leaves more disorder than a real glass has, and the composition may really crystallise or unmix.", "cell": "Number 3 of 6. One cell's values scatter about the glass's.", "atoms_in_the_cell": {"Al": 18, "Hf": 4, "N": 6, "O": 56, "Si": 9, "Zr": 6}, "structure": {"method": "A learned potential's quench, last relaxed in r²SCAN+rVV10 by our DFT code.", "cubic_cell_side_angstrom": 10.744, "positions_angstrom": {"Al": [[10.19, 7.93, 5.96], [5.71, 10.04, 8.47], [3.29, 6.12, 3.1], [7.56, 6.5, 5.96], [9.62, 0.06, 1.03], [5.6, 4.2, 6.02], [7.84, 10.46, 6.36], [1.05, 5.08, 4.15], [9.78, 5.21, 1.64], [0.76, 1.71, 10.21], [10.41, 5.25, 7.01], [8.45, 4.2, 4.15], [6.6, 2.89, 2.23], [5.41, 8.76, 1.17], [8.67, 1.11, 3.85], [2.78, 3.36, 8.99], [3.57, 8.47, 9.33], [1.77, 4.53, 0.98]], "Hf": [[2.87, 6.09, 6.91], [3.04, 1.69, 5.5], [4.18, 5.76, 10.6], [4.02, 3.36, 3.15]], "N": [[3.46, 4.87, 1.68], [9.76, 3.47, 6.96], [6.95, 7.66, 4.63], [5.27, 1.75, 2.5], [2.22, 0.04, 6.65], [7.79, 7.94, 2.04]], "O": [[4.29, 0.04, 4.58], [0.62, 4.7, 2.33], [6.09, 3.38, 7.43], [8.39, 1.05, 7.32], [1.01, 5.7, 5.86], [2.68, 2.01, 3.61], [10.22, 4.06, 4.5], [0.5, 0.68, 0.84], [6.72, 9.5, 0.28], [5.91, 4.41, 2.89], [7.53, 10.74, 4.61], [3.9, 10.03, 8.52], [4.6, 3.01, 5.16], [1.76, 8.71, 9.76], [4.56, 7.16, 3.68], [2.82, 4.8, 4.21], [5.55, 8.31, 9.03], [3.27, 0.02, 1.99], [4.61, 5.6, 6.27], [1.67, 3.2, 10.45], [7.19, 4.84, 5.27], [8.16, 2.96, 9.16], [0.99, 8.29, 6.67], [5.93, 0.9, 9.12], [8.48, 5.35, 2.84], [8.0, 2.67, 3.34], [10.3, 8.07, 4.1], [3.35, 1.99, 7.94], [5.93, 5.69, 9.63], [9.31, 6.4, 6.1], [2.31, 4.53, 7.87], [1.69, 6.85, 3.41], [3.44, 6.82, 8.78], [1.39, 2.74, 5.79], [3.86, 8.83, 0.31], [9.41, 9.31, 0.15], [7.03, 6.77, 7.52], [10.65, 6.17, 8.45], [3.49, 8.31, 6.08], [2.06, 0.62, 9.62], [6.23, 9.82, 6.79], [9.21, 10.62, 2.72], [6.94, 3.27, 0.53], [1.79, 9.35, 4.38], [5.36, 6.94, 1.2], [9.93, 1.49, 4.96], [9.57, 3.88, 0.53], [10.38, 1.73, 8.95], [8.97, 9.15, 6.03], [1.94, 5.92, 10.65], [7.89, 7.44, 9.93], [5.39, 9.58, 2.79], [10.09, 6.65, 0.79], [4.22, 3.8, 9.89], [8.64, 1.38, 0.53], [0.97, 8.87, 1.89]], "Si": [[10.56, 2.81, 5.6], [2.11, 9.25, 5.99], [8.45, 2.87, 0.05], [6.61, 7.02, 9.01], [8.02, 8.51, 0.42], [9.18, 2.26, 8.01], [2.8, 0.45, 8.17], [1.01, 8.33, 3.39], [4.56, 0.31, 2.94]], "Zr": [[5.96, 2.82, 9.22], [8.4, 8.94, 3.73], [2.08, 10.0, 0.68], [5.14, 8.79, 4.89], [6.55, 6.44, 2.86], [0.44, 7.14, 10.03]]}}, "density": {"method": "The volume that VASP's r²SCAN+rVV10 gave after the learned potential's quench.", "known_error": "It was 4% from the measured density (root mean square) in 45 oxide glasses and dense films.", "g_per_cm3": 3.99}, "thermal_conductivity": {"method": "Calculated by the harmonic theory of Allen and Feldman, in r²SCAN+rVV10 without spin, by our plane-wave PAW DFT code. That relaxed the cell's atoms again at its volume, to 0.003 eV/Å, and found its force constants by perturbation theory, at 500 eV and Γ. They were interpolated to 4×4×4 wavevectors, with the long-ranged forces of the Born charges. A mode's diffusivity sums its couplings to the others by the heat flux, and we gave that sum's delta function a Gaussian's standard deviation of 1.4 meV, which is four spacings of the lower half of the modes. The modes have Bose–Einstein statistics, and the structure is frozen at every temperature. Anharmonicity, the long free paths of sound waves, any electrons' heat and a film's interfaces are left out.", "known_error": "It usually reads low, and it failed its check on films. For about 55 bulk oxide glasses at room temperature, it gave a median 0.8 of the measured value, and 0.65 to 1.1 for eight in ten. About a quarter of those were measured as diffusivities, which we multiplied by our own heat capacities. For 19 oxide and nitride films the median was 0.8 too, but that range was 0.5 to 1.6, and it predicted the changes between one laboratory's films no better than assuming none. In–Zn and In–Ga–Zn oxides read 0.45 to 0.75, and no oxide of Hf or Zr could be checked. Other temperatures are nearly unchecked, and the cold values can be much lower still, as Si₃N₄'s was at 100 K.", "at_300_k_w_per_m_k": 0.917, "along_x_y_and_z_at_300_k_w_per_m_k": [0.873, 0.949, 0.929], "by_temperature_w_per_m_k": {"100 K": 0.417, "150 K": 0.603, "200 K": 0.741, "250 K": 0.842, "300 K": 0.917, "400 K": 1.02, "500 K": 1.07, "600 K": 1.11}}, "dielectric_response": {"method": "Perturbation theory in r²SCAN+rVV10 by our DFT code, on a shifted 2×2×2 mesh, with the ions' part from the harmonic modes at Γ. One soft mode can dominate that part in a cell.", "known_error": "These weren't themselves checked against measurements. In 356 oxide cells both constants were a median 2% above those of a method in VASP, whose static constant erred by about 25% against measured oxides. That one was 1.6 to 1.8 times too high for five of nine films with much La or Zr, and only 0.4 to 0.6 of the four highest measured constants, those of Nb₂O₅, SrTa₂O₆, LaLuO₃ and a bismuth borate.", "electronic_dielectric_constant": 3.21, "static_dielectric_constant": 9.29, "mean_born_charges_e": {"Al": 2.83, "Hf": 4.52, "N": -2.43, "O": -1.98, "Si": 3.34, "Zr": 4.46}}, "run_times": ["r²SCAN+rVV10 relaxation, perturbation theory with a field and Allen–Feldman sums in our DFT code (99 atoms): 479 s on 16 vCPUs (AMD EPYC)."]}